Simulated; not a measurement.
{"formula": "NaPuO4", "space_group": "P2_1/c", "property": "relaxed structure and formation energy", "method": {"name": "r²SCAN", "program": "dft", "known_error": "On compounds of Pa to Cm in our tests, with or without rVV10, it missed over 50 measured formation enthalpies by 0.07 to 0.08 eV per atom and 147 volumes by 2.2% on average."}, "notes": ["A learned potential took the relaxation's first steps, and DFT finished it. No distortion of lower symmetry was looked for, except any that an order of spins or orbitals brings, so the crystal may be unstable against one.", "The values with spin–orbit coupling rest on a further run, with no atom moved and the spins started along c. All the others leave it out. With Pa to Cm we haven't tested the coupling's effect on the formation energy against measurement, and it can differ much between functionals and between programs.", "The hull is built from a list of measured and predicted phases of these elements, in the same method. Most of those were relaxed by a learned potential and then loosely by DFT, which in a few left the potential's cell as it was.", "In our tests the cohesive energies of Th to Cm missed by up to 1 eV per atom.", "The density takes Pu's mass number as 244.", "A label such as O1 counts that element's sites, in the structure's order.", "The formation energy is relative to bcc Na, distorted δ-Pu (not its usual form, antiferromagnetic in r²SCAN, unlike the real metal) and O₂ molecules.", "Our list of phases has no other structure of this formula, so none was compared.", "A partly filled 5f shell has several states in r²SCAN, and a calculation can end in one that is up to 0.1 eV per atom above the lowest, with another gap and another ranking of the magnetic orders.", "The moments on plutonium are the spins alone, without the orbital moment, which opposes the spin and is usually as large or larger. The real moments on plutonium, and their order, may be quite different, or they may vanish.", "Plutonium has no stable isotope, so this crystal is radioactive.", "With spin–orbit coupling a gap in r²SCAN is usually too narrow, so it needn't be nearer the real one than the gap without.", "r²SCAN can choose the wrong magnetic order, or give one to a crystal that really has none."], "values": {"formation_energy_eV_per_atom": -2.344, "energy_above_hull_meV_per_atom": 37, "cohesive_energy_eV_per_atom": 4.96, "band_gap_eV": 1.78, "gap_is_direct": false, "least_direct_gap_eV": 1.8, "density_g_per_cm3": 6.34, "volume_Å3_per_atom": 14.46, "magnetic_order": "antiferromagnetic", "kind_of_order_is_decided_in_this_method": true, "net_moment_μB_per_formula_unit": 0.0, "formation_energy_with_spin_orbit_eV_per_atom": -2.423, "band_gap_with_spin_orbit_eV": 1.09, "dimensions_of_bonding": 3, "is_polar": false, "nearest_neighbours_Å": {"Pu–O": 1.81, "Na–O": 2.36}, "neighbours": {"Na": "6 O (2 at 2.36, 2 at 2.41 and 2 at 2.44 Å) [NaO₆ octahedron, angles 71 to 109°]", "Pu": "6 O (2 at 1.81, 2 at 1.93 and 2 at 2.34 Å) [PuO₆ octahedron, uneven bonds, angles 84 to 96°]", "O1": "1 Pu at 1.81 Å and 2 Na at 2.36 and 2.44 Å", "O2": "2 Pu at 1.93 and 2.34 Å and 1 Na at 2.41 Å"}, "shortest_distances_of_other_pairs_Å": {"Na–Pu": 3.5, "Na–Na": 3.97, "Pu–Pu": 3.97}, "lowest_mixture_of_other_formulas": [{"formula": "Na2Pu2O7", "space_group": "P2_1/m", "share_of_atoms": 0.917, "formation_energy_eV_per_atom": -2.595, "structure_is_by_analogy": true}, {"formula": "O2", "space_group": "C2/m", "share_of_atoms": 0.083, "formation_energy_eV_per_atom": -0.028, "structure_is_from": "the Materials Project"}], "energy_above_that_mixture_meV_per_atom": 37}, "structure": {"cell": {"a": 5.87, "b": 5.126, "c": 6.075, "beta": 108.35}, "sites": [["Na", "2a", 0, 0, 0], ["Pu", "2d", 0.5, 0, 0.5], ["O", "4e", 0.2095, 0.1565, 0.3907], ["O", "4e", 0.3673, 0.7436, 0.658]], "relaxed_in": "r²SCAN", "before_relaxation": {"source": "a calculated one from the Alexandria database", "space_group": "P2_1/c", "cell": {"a": 5.992, "b": 5.231, "c": 6.102, "beta": 108.44}, "sites": [["Na", "2a", 0, 0, 0], ["Pu", "2d", 0.5, 0, 0.5], ["O", "4e", 0.2064, 0.1487, 0.3946], ["O", "4e", 0.377, 0.738, 0.6636]]}}, "notes_on_the_results": {"notes": ["Through its 6 O, Na shares edges with 2 Pu, and corners with 4 Na (Na–O–Na 112°) and 4 Pu. Through its 6 O, Pu shares edges with 2 Na, and corners with 4 Na and 4 Pu (Pu–O–Pu 137°).", "The relaxed crystal is itself among the listed phases, one from Alexandria.", "The band gap is indirect, from the zone-boundary point k = (0.5, 0.5, −0.5) to the zone-boundary point k = (0, 0.5, 0.5). The least direct gap lies at the zone-boundary point k = (0.5, 0.5, −0.5). r²SCAN puts the filled 5f levels of plutonium too high and the empty ones too low, so the real gap may be much wider than r²SCAN's, as it was by 1.5 to 2 eV in our tests of three dioxides. Here k is in the reciprocal axes of the conventional cell."]}, "run_times": {"relaxation_and_ground_state": ["The learned potential PET-OMat, first guess at the structure, which DFT may not use (12 atoms): 7 s on 4 vCPUs (AMD EPYC).", "r²SCAN single point, 13 runs: from 10 s (12 atoms, 36 k-points, light settings) to 46 s (24 atoms, 18 k-points, spin-polarised, light settings) on 4 vCPUs, summing to 6.1 min.", "r²SCAN single point, 14 runs (spin-polarised): from 8 s (24 atoms, 18 k-points, light settings) to 30 s (12 atoms, 240 k-points) on 16 vCPUs, summing to 4.7 min.", "r²SCAN relaxation (12 atoms, 60 k-points, spin-polarised, 9 steps): 82 s on 16 vCPUs (Intel Xeon).", "r²SCAN single point with band energies, 3 runs (12 atoms, 240 k-points, spin-polarised): from 47 s (bands at 45 k-points) to 83 s (bands at 191 k-points) on 16 vCPUs (Intel Xeon), summing to 3.3 min.", "r²SCAN single point with band energies (12 atoms, 36 k-points, bands at 19 k-points, spin-polarised): 39 s on 4 vCPUs (Intel Xeon).", "r²SCAN+SOC single point with band energies, 2 runs (12 atoms, 36 k-points): 29 s (bands at 19 k-points) and 1.8 min (with a search for the band edges over many further k-points) on 16 vCPUs (AMD EPYC).", "Together these used 3.6 vCPU-hours."]}}